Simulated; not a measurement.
{"formula": "YScO3", "space_group": "Ibca", "property": "electronic permittivity and Born charges", "method": {"name": "HSE06 perturbation theory, with the ions held, on the structure from r²SCAN", "program": "dft", "known_error": "In our tests of HSE06 on 19 crystals without moments, the electronic permittivity was typically 2% from the measured one, and at worst 35% too low."}, "notes": ["Those differ slightly, which adds to the error of any difference between the runs, and can by itself fail a check.", "The indices and the reflectance, at normal incidence, hold well below the gap and above the vibrations, and the polarisability is by Clausius and Mossotti's relation. A single permittivity is a mean over directions, and the single index and the reflectance follow from the mean electronic permittivity. The principal indices are listed lowest first, and the birefringence is their spread.", "Tensors have x along a and y in the plane of a and b, and a Born tensor is that of the atom at its site's listed position, with a row for each direction of the field. An element's sites are numbered in the structure's order.", "The structure's stability wasn't tested in HSE06.", "The remaining notes are on the crystal's structure and ground state.", "The gap in r²SCAN is typically 20 to 30% too narrow, by our tests."], "caution": "Some of these results are doubtful; see the notes after them.", "structure": {"cell": {"a": 10.187, "b": 10.213, "c": 10.293}, "sites": [["Y", "8d", 0.25, 0.0322, 0], ["Y", "8e", 0, 0.25, 0.0361], ["Sc", "8b", 0.25, 0.25, 0.25], ["Sc", "8c", 0.4626, 0, 0.25], ["O", "16f", 0.1098, 0.1505, 0.8744], ["O", "16f", 0.1163, 0.1082, 0.1616], ["O", "16f", 0.1577, 0.1224, 0.6182]], "relaxed_in": "r²SCAN", "starting_structure": "an ordered model of a disordered alloy, made by putting other elements into a structure from the Materials Project or the Crystallography Open Database and relaxing it with the learned potential PET-OMat"}, "values": {"electronic_permittivity": 3.75, "refractive_index": 1.94, "principal_refractive_indices": [1.931, 1.933, 1.942], "birefringence": 0.01, "reflectance_below_the_gap": 0.102, "electronic_polarisability_Å3_per_formula_unit": 7.64, "electronic_permittivity_tensor": [[3.73, 0, 0], [0, 3.77, 0], [0, 0, 3.74]], "born_charges_e": [{"site": "Y1", "mean": 3.65, "tensor": [[3.38, 0, 0.32], [0, 3.45, 0], [0.48, 0, 4.11]]}, {"site": "Y2", "mean": 3.61, "tensor": [[3.77, -0.33, 0], [-0.35, 3.42, 0], [0, 0, 3.64]]}, {"site": "Sc1", "mean": 3.76, "tensor": [[3.83, -0.43, 0.61], [-0.57, 3.89, 0.38], [0.44, 0.37, 3.56]]}, {"site": "Sc2", "mean": 3.61, "tensor": [[3.55, 0, 0], [0, 3.99, 0.44], [0, 0.27, 3.29]]}, {"site": "O1", "mean": -2.44, "tensor": [[-2.25, -0.04, 0.21], [-0.06, -2.37, -0.2], [0.13, -0.18, -2.72]]}, {"site": "O2", "mean": -2.42, "tensor": [[-2.7, -0.3, 0.14], [-0.37, -2.31, 0.11], [0.21, 0.08, -2.26]]}, {"site": "O3", "mean": -2.44, "tensor": [[-2.32, 0.1, -0.03], [0.04, -2.7, -0.23], [0.02, -0.34, -2.32]]}]}, "ground_state": {"method": "r²SCAN", "program": "dft", "energy_above_hull_meV_per_atom": 38, "magnetic_order": "none"}, "notes_on_the_results": {"notes": ["The field's k-mesh was a little too coarse. So HSE06's response is corrected by two thirds of the change that r²SCAN shows from that mesh to a converged one, since HSE06's electronic permittivity changed by about that share in our tests. Uncorrected, the mean electronic permittivity is 3.70.", "The remaining notes are on the crystal's structure and ground state.", "Another structure of this formula, one from the Materials Project in space group Pnma, lies 23 meV per atom below the crystal."]}, "run_times": {"this_property": ["HSE06 single point (40 atoms, 4 k-points): 21 s on 16 vCPUs (AMD EPYC).", "HSE06 DFPT permittivity and Born charges with their ground state (40 atoms, 4 k-points): 15 min on 16 vCPUs (AMD EPYC).", "r²SCAN DFPT permittivity and Born charges with their ground state (40 atoms, 4 k-points): 85 s on 16 vCPUs (AMD EPYC).", "r²SCAN DFPT permittivity and Born charges with their ground state (40 atoms, 3×3×3 k-mesh, 3×3×3 k-mesh for the density and further k-points of its own for the field's response): 41 s on 16 vCPUs (AMD EPYC).", "Together these used 4.6 vCPU-hours."]}}